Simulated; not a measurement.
{"formula": "CsPaTe2Cl", "space_group": "P2_1/m", "property": "effective masses", "method": {"name": "r²SCAN+rVV10 without spin–orbit coupling or phonons, as the bare bands' conductivity masses, averaged over each edge's carriers at 300 K", "program": "The DFT code and BoltzTraP2 26.3.1"}, "notes": ["A carrier's mass is the harmonic mean over directions.", "The distance to the next band is the least at one k-point, among the states within 0.1 eV of the edge.", "The masses are averaged over magnetic domains.", "The moments are held in their order, which a real crystal may have lost at 300 K. Another order, even of nearly the same energy, can halve or double a heavy mass.", "Values are capped at 50 mₑ. A heavier mass is only rough, and the interpolation's noise can make it far too light.", "In reality an actinide's 5f bands are much changed by spin–orbit coupling and by correlation, which are left out, so the figures for any edge that is made of them are only a rough guide.", "The remaining notes are on the crystal's structure and ground state.", "Few compounds of Pa have been made, so a missing competing phase is likelier than usual.", "A partly filled 5f shell has several states in r²SCAN, and a calculation can end in one that is up to 0.1 eV per atom above the lowest, with another gap and another ranking of the magnetic orders.", "r²SCAN puts the filled 5f levels of protactinium too high and the empty ones too low, so the real gap may be much wider than r²SCAN's.", "With spin–orbit coupling a gap in r²SCAN+rVV10 is usually too narrow, so it needn't be nearer the real one than the gap without.", "r²SCAN+rVV10 can choose the wrong magnetic order, or give one to a crystal that really has none."], "caution": "Some of these results are doubtful; see the notes after them.", "values": {"electron_mass_mₑ": 28, "electron_masses_by_direction_mₑ": {"along b": 11, "at 19° from the normal to the ab plane": "over 50", "at 19° from a": "over 50"}, "electron_density_of_states_mass_mₑ": 12, "effective_density_of_conduction_states_at_300_K_per_cm3": 1e+21, "distance_to_the_next_conduction_band_of_its_spin_eV": 0.07, "hole_mass_mₑ": "over 50", "hole_masses_by_direction_mₑ": {"along c": "over 50", "along b": "over 50", "normal to the bc plane": "over 50"}, "hole_density_of_states_mass_mₑ": 20, "effective_density_of_valence_states_at_300_K_per_cm3": 2.3e+21, "distance_to_the_next_valence_band_of_its_spin_eV": 0.05}, "structure": {"cell": {"a": 9.495, "b": 4.522, "c": 9.856, "beta": 110.02}, "sites": [["Cs", "2e", 0.1798, 0.25, 0.2835], ["Pa", "2e", 0.3481, 0.25, 0.8026], ["Te", "2e", 0.6064, 0.25, 0.3825], ["Te", "2e", 0.6949, 0.25, 0.9904], ["Cl", "2e", 0.0597, 0.25, 0.6607]], "relaxed_in": "r²SCAN+rVV10", "starting_structure": "a calculated one from the Alexandria database"}, "ground_state": {"method": "r²SCAN+rVV10", "program": "dft", "energy_above_hull_meV_per_atom": 22, "magnetic_order": "antiferromagnetic"}, "notes_on_the_results": {"notes": ["Electrons: 11.1 mₑ along b, 76 at 19° from the normal to the ab plane and 250 at 19° from a, with a harmonic mean of 28.1. Their density-of-states mass, with all bands and valleys, is 11.7 mₑ. At the edge's own wavevector, the next band of its spin lies 0.11 eV higher. Among the states within 0.1 eV of the edge, that vertical distance falls to about 0.07 eV.", "Holes: 410 mₑ along c, 1300 along b and 37000 normal to the bc plane, with a harmonic mean of 940. Their density-of-states mass, with all bands and valleys, is 20.4 mₑ. At the edge's own wavevector, the next band of its spin lies 0.05 eV lower. Among the states within 0.1 eV of the edge, that vertical distance is no smaller.", "HSE06 puts a band edge in another valley, so the masses may differ from these.", "The gap of these bands, 0.77 eV, is well under HSE06's, 2.25, so their edges may be other states than the real ones, or have other shapes.", "The magnetic cell is twice as large as the crystal's primitive cell. That folds the bands, so the next band can be the same one, brought from another wavevector.", "The remaining notes are on the crystal's structure and ground state.", "The crystal's relaxation moved far from the starting structure.", "The ground state's moments on protactinium are the spins alone, without the orbital moments that spin–orbit coupling brings. The real moments on protactinium, and their order, may be quite different, or they may vanish."], "on_the_method": {"known_error": "We have no test on magnets or on bands as narrow as its electrons' and holes', whose masses depend strongly on the functional, and whose real carriers often hop as small polarons."}}, "run_times": {"this_property": ["r²SCAN+rVV10 single point with band energies, 5 runs (20 atoms, 48 k-points, spin-polarised): from 51 s (bands at 7 k-points) to 4.9 min (bands at 320 k-points) on 16 vCPUs (Intel Xeon), summing to 14 min.", "BoltzTraP2, band interpolation and Boltzmann transport (20 atoms, 20 bands, 166 irreducible k-points): 8 s on 4 vCPUs (AMD EPYC).", "Together these used 3.7 vCPU-hours."]}}